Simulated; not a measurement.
{"formula": "Nb3Sn", "space_group": "Pm-3n", "property": "the elastic constants, and the bulk, shear and Young's moduli", "method": {"name": "small strains, starting from the crystal as relaxed in r²SCAN", "program": "VASP 6.6.1", "run_in": "r²SCAN", "as_run": ["VASP strained the relaxed crystal, in r²SCAN."], "in_general": "The cell is strained slightly along each independent direction, its atoms are relaxed, and the elastic constants are read from the stresses, in the ground state's own method and magnetic order. The moduli are Hill's means for a dense polycrystal at 0 K. They say how a perfect crystal gives at first, and nothing of when it yields or breaks. Our DFT code, VASP or ABINIT gives the forces and stresses, and our own scripts fit the constants to them. Outside our DFT code they also relax the atoms, and they correct VASP's stress for its cutoff."}, "notes": ["VASP strained the relaxed crystal, in r²SCAN."], "caution": "Some of these results are doubtful; see the notes after them.", "structure": {"cell": {"a": 5.304}, "sites": [["Nb", "6c", 0.25, 0, 0.5], ["Sn", "2a", 0, 0, 0]], "relaxed_in": "r²SCAN", "starting_structure": "a measured one from the Crystallography Open Database"}, "values": {"bulk_modulus_in_GPa": null, "shear_modulus_in_GPa": null, "Young's_modulus_in_GPa": null}, "notes_on_the_results": {"notes": ["Stiffness: no reliable result. A strained cell lies 1.5 meV per atom lower than it would if its stress were linear in the strain, so the stresses give no reliable elastic constants. That can happen where a strain lets an open shell's orbitals or spins settle into another state, or where the crystal is near an instability.", "A linear fit to the stresses all the same gives, in GPa, C₁₁ = 216, C₁₂ = 152, C₄₄ = 29.6 (atoms relaxed under strains of about 2%). Hill's mean of those gives a bulk modulus of 173 GPa and a shear modulus of 30.6 GPa. These numbers may be far off, and don't count as results."]}, "run_times": {"this_calculation": ["The learned potential PET-OMat, finite-difference Hessian to precondition DFT's relaxation, 5 runs (8 atoms): 1 to 11 s each on 4 vCPUs (Intel Xeon), summing to 43 s.", "VASP, r²SCAN relaxation in a fixed cell for the elastic constants, 4 runs (8 atoms, 13×13×13 k-mesh, spin-polarised): from 99 min (6 steps) to 6.7 h (10 steps) on 32 vCPUs, summing to 14 h.", "VASP, r²SCAN relaxation in a fixed cell for the elastic constants (8 atoms, 13×13×13 k-mesh, spin-polarised, 1 step): 5.5 min on 16 vCPUs (AMD EPYC).", "Together these used 435 vCPU-hours."]}}